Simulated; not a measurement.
{"formula": "Gd2Ge2O7", "space_group": "P-1", "property": "electric field gradients and quadrupole couplings", "method": {"name": "r²SCAN", "program": "dft", "known_error": "In our tests on 74 crystals, none a known magnet or with a U, 83 quadrupole couplings lay typically 10% from the measured ones, but small ones can be far off, and in four salts with nearly degenerate d orbitals Fe's Mössbauer splittings were mostly 1.6 to 3 times too large."}, "notes": ["The gradients are for atoms at rest. Vzz is the tensor's principal value of largest size. A coupling is the size of eQVzz/h, for the isotope's tabulated quadrupole moment Q (Stone, IAEA, INDC(NDS)-0833, 2021). A site's number counts its element's sites in the structure's order.", "Spin–orbit coupling is left out, which can move the gradients at and beside Gd. In our tests it moved some heavy elements' by next to nothing, and Bi's in Bi₂Se₃ by over half.", "The gradient at Gd1, Gd2, Gd3 and Gd4 is less sure than the known error says: in our tests on three metals, Gd's was 0.4 to 1.6 times the measured one.", "The gradients are those of the magnetic state, whose order, uneven filling of the orbitals or slight distortion can give a site a gradient or an asymmetry that the structure's symmetry forbids. Where it makes a site's atoms differ, the largest is given. An NQR line leaves out the hyperfine field of that order, which would split it.", "The remaining notes are on the crystal's structure and ground state.", "The gap in r²SCAN is typically 20 to 30% too narrow, by our tests.", "r²SCAN can choose the wrong magnetic order, or give one to a crystal that really has none."], "caution": "Some of these results are doubtful; see the notes after them.", "structure": {"cell": {"a": 6.842, "b": 6.842, "c": 12.448, "alpha": 96.01, "beta": 90.9, "gamma": 91.59}, "sites": [["Gd", "2i", 0.0438, 0.3341, 0.1146], ["Gd", "2i", 0.1157, 0.1093, 0.3614], ["Gd", "2i", 0.3141, 0.8349, 0.1131], ["Gd", "2i", 0.3872, 0.1801, 0.633], ["Ge", "2i", 0.1298, 0.6353, 0.3791], ["Ge", "2i", 0.1638, 0.1403, 0.8844], ["Ge", "2i", 0.3804, 0.7042, 0.5962], ["Ge", "2i", 0.4904, 0.6559, 0.827], ["O", "2i", 0.0001, 0.6664, 0.0808], ["O", "2i", 0.0057, 0.0242, 0.1865], ["O", "2i", 0.0534, 0.2094, 0.5687], ["O", "2i", 0.0563, 0.4176, 0.3045], ["O", "2i", 0.2202, 0.8898, 0.63], ["O", "2i", 0.2353, 0.0902, 0.0129], ["O", "2i", 0.277, 0.8011, 0.3131], ["O", "2i", 0.2961, 0.71, 0.9114], ["O", "2i", 0.2875, 0.5556, 0.4808], ["O", "2i", 0.3411, 0.4976, 0.1231], ["O", "2i", 0.3671, 0.2029, 0.8139], ["O", "2i", 0.4046, 0.5344, 0.6928], ["O", "2i", 0.3832, 0.1445, 0.2208], ["O", "2i", 0.4211, 0.1588, 0.4475]], "relaxed_in": "r²SCAN", "starting_structure": "a calculated one from the Open Quantum Materials Database"}, "values": {"sites": {"Gd1": {"Vzz_1e21_V_per_m2": -10.1, "asymmetry": 0.46, "isotope": "155Gd", "quadrupole_coupling_size_MHz": 309, "highest_NQR_line_MHz": 160}, "Gd2": {"Vzz_1e21_V_per_m2": -21.0, "asymmetry": 0.27, "isotope": "155Gd", "quadrupole_coupling_size_MHz": 644, "highest_NQR_line_MHz": 326}, "Gd3": {"Vzz_1e21_V_per_m2": 25.3, "asymmetry": 0.6, "isotope": "155Gd", "quadrupole_coupling_size_MHz": 777, "highest_NQR_line_MHz": 411}, "Gd4": {"Vzz_1e21_V_per_m2": -21.2, "asymmetry": 0.93, "isotope": "155Gd", "quadrupole_coupling_size_MHz": 652, "highest_NQR_line_MHz": 370}, "Ge1": {"Vzz_1e21_V_per_m2": -6.84, "asymmetry": 0.88, "isotope": "73Ge", "quadrupole_coupling_size_MHz": 32.4, "highest_NQR_line_MHz": 5.05}, "Ge2": {"Vzz_1e21_V_per_m2": 6.97, "asymmetry": 0.09, "isotope": "73Ge", "quadrupole_coupling_size_MHz": 33.0, "highest_NQR_line_MHz": 5.5}, "Ge3": {"Vzz_1e21_V_per_m2": 4.88, "asymmetry": 0.53, "isotope": "73Ge", "quadrupole_coupling_size_MHz": 23.1, "highest_NQR_line_MHz": 3.77}, "Ge4": {"Vzz_1e21_V_per_m2": 13.0, "asymmetry": 0.24, "isotope": "73Ge", "quadrupole_coupling_size_MHz": 61.8, "highest_NQR_line_MHz": 10.2}, "O1": {"Vzz_1e21_V_per_m2": 6.25, "asymmetry": 0.21, "Vzz_axis": "towards a neighbouring Ge", "isotope": "17O", "quadrupole_coupling_size_MHz": 3.87, "highest_NQR_line_MHz": 1.15}, "O2": {"Vzz_1e21_V_per_m2": 8.47, "asymmetry": 0.3, "Vzz_axis": "towards a neighbouring Ge", "isotope": "17O", "quadrupole_coupling_size_MHz": 5.24, "highest_NQR_line_MHz": 1.55}, "O3": {"Vzz_1e21_V_per_m2": 8.45, "asymmetry": 0.21, "Vzz_axis": "towards a neighbouring Ge", "isotope": "17O", "quadrupole_coupling_size_MHz": 5.23, "highest_NQR_line_MHz": 1.56}, "O4": {"Vzz_1e21_V_per_m2": 9.64, "asymmetry": 0.27, "Vzz_axis": "towards a neighbouring Ge", "isotope": "17O", "quadrupole_coupling_size_MHz": 5.97, "highest_NQR_line_MHz": 1.76}, "O5": {"Vzz_1e21_V_per_m2": 8.33, "asymmetry": 0.23, "Vzz_axis": "towards a neighbouring Ge", "isotope": "17O", "quadrupole_coupling_size_MHz": 5.16, "highest_NQR_line_MHz": 1.53}, "O6": {"Vzz_1e21_V_per_m2": 7.81, "asymmetry": 0.09, "Vzz_axis": "towards a neighbouring Ge", "isotope": "17O", "quadrupole_coupling_size_MHz": 4.83, "highest_NQR_line_MHz": 1.45}, "O7": {"Vzz_1e21_V_per_m2": 7.78, "asymmetry": 0.18, "Vzz_axis": "towards a neighbouring Ge", "isotope": "17O", "quadrupole_coupling_size_MHz": 4.82, "highest_NQR_line_MHz": 1.44}, "O8": {"Vzz_1e21_V_per_m2": 10.1, "asymmetry": 0.38, "Vzz_axis": "towards a neighbouring Ge", "isotope": "17O", "quadrupole_coupling_size_MHz": 6.27, "highest_NQR_line_MHz": 1.83}, "O9": {"Vzz_1e21_V_per_m2": 10.5, "asymmetry": 0.5, "Vzz_axis": "at 29° to its shortest bond (to Ge)", "isotope": "17O", "quadrupole_coupling_size_MHz": 6.49, "highest_NQR_line_MHz": 1.86}, "O10": {"Vzz_1e21_V_per_m2": 9.31, "asymmetry": 0.14, "Vzz_axis": "towards a neighbouring Ge", "isotope": "17O", "quadrupole_coupling_size_MHz": 5.76, "highest_NQR_line_MHz": 1.72}, "O11": {"Vzz_1e21_V_per_m2": 8.84, "asymmetry": 0.3, "Vzz_axis": "towards a neighbouring Ge", "isotope": "17O", "quadrupole_coupling_size_MHz": 5.47, "highest_NQR_line_MHz": 1.61}, "O12": {"Vzz_1e21_V_per_m2": -9.68, "asymmetry": 0.92, "Vzz_axis": "at 89° to its shortest bond (to Ge)", "isotope": "17O", "quadrupole_coupling_size_MHz": 5.99, "highest_NQR_line_MHz": 1.6}, "O13": {"Vzz_1e21_V_per_m2": 9.2, "asymmetry": 0.14, "Vzz_axis": "towards a neighbouring Ge", "isotope": "17O", "quadrupole_coupling_size_MHz": 5.69, "highest_NQR_line_MHz": 1.7}, "O14": {"Vzz_1e21_V_per_m2": 9.0, "asymmetry": 0.02, "Vzz_axis": "towards a neighbouring Ge", "isotope": "17O", "quadrupole_coupling_size_MHz": 5.57, "highest_NQR_line_MHz": 1.67}}}, "ground_state": {"method": "r²SCAN", "program": "dft", "energy_above_hull_meV_per_atom": 11, "magnetic_order": "ferrimagnetic", "kind_of_order_is_decided_in_this_method": false}, "notes_on_the_results": {"notes": ["By Löwdin's projections, O12's p orbital along the axis of Vzz holds 1.84 electrons, and the two across it 1.60 each on average; O8's p orbital along the axis of Vzz holds 1.52 electrons, and the two across it 1.77 each on average; O9's p orbital along the axis of Vzz holds 1.51 electrons, and the two across it 1.78 each on average. These counts move charge from anions to cations, so they compare only between sites with like neighbours, and to about 0.03 electron. In our tests such counts followed large changes of a gradient, but not always those of about 10%.", "Where the asymmetry is near 1, Vzz's sign and axis say little.", "The remaining notes are on the crystal's structure and ground state.", "The crystal lies 11 meV per atom above another structure of this formula, one from OQMD in space group P4_12_12.", "The magnetic order is undecided, since the lowest states are too close to rank with confidence. Its opposed Gd moments are equal, as in an antiferromagnet, and it counts as ferrimagnetic only because no symmetry relates their sites."]}, "run_times": {"this_property": ["r²SCAN single point with electric field gradients (44 atoms, 72 k-points, spin-polarised): 5.7 min on 16 vCPUs (Intel Xeon).", "r²SCAN single point (44 atoms, 72 k-points, spin-polarised): 3.0 min on 16 vCPUs (AMD EPYC).", "Together these used 2.3 vCPU-hours."]}}